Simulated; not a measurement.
{"formula": "HgRh(SO4)2", "space_group": "P-1", "property": "magnetic ground state among collinear orders", "method": {"name": "r²SCAN", "program": "dft", "known_error": "On insulators without a U in our tests, it told rightly whether a magnet has a net moment or is an antiferromagnet in 124 of 135, missed measured ordered moments by 0.4 μB on average, and gave an order to 9 of 22 that really have none. Its competing phases and elements may have used any of our builds. Put on one zero, their energies agreed within 0.13 meV per atom in nine of ten, but about one magnetic run in fifty ended in another state."}, "notes": ["The moments are spins alone, and a site's is that within a sphere whose radius is about 0.4 of its atom's shortest bond.", "A label such as O3 counts that element's sites, in the structure's order.", "The values with spin–orbit coupling rest on a further run, with no atom moved and the spins started along c. All the others leave it out."], "caution": "Some of these results are doubtful; see the notes after them.", "values": {"magnetic_order": "antiferromagnetic", "kind_of_order_is_decided_in_this_method": true, "net_moment_μB_per_formula_unit": 0.0, "site_moments_μB": {"Hg": [0.33, -0.33], "O3": [0.03, -0.03]}, "with_spin_orbit": {"sizes_of_spin_moments_μB": {"Hg": 0.33}}, "without_it_on_the_same_k_points": {"sizes_of_spin_moments_μB": {"Hg": 0.33}}, "list_of_orders": [{"order": "the ground state's order (spins opposed in half of the Hg–Hg pairs at 4.76 Å and none at 7.82 Å)", "energy_meV_per_magnetic_atom": -18.6}, {"order": "spins opposed in half of the Hg–Hg pairs at 4.76 Å and all at 7.82 Å", "energy_meV_per_magnetic_atom": -18.2}, {"order": "spins opposed in none of the Hg–Hg pairs at 4.76 Å and all at 7.82 Å", "energy_meV_per_magnetic_atom": -1.1}, {"order": "parallel spins", "energy_meV_per_magnetic_atom": 0}, {"order": "spins opposed in all of the Hg–Hg pairs at 4.76 Å and all at 7.82 Å", "energy_meV_per_magnetic_atom": 0.4}]}, "structure": {"cell": {"a": 4.756, "b": 4.807, "c": 7.899, "alpha": 84.79, "beta": 85.87, "gamma": 64.7}, "sites": [["Hg", "1a", 0, 0, 0], ["Rh", "1b", 0, 0, 0.5], ["S", "2i", 0.3701, 0.3764, 0.3036], ["O", "2i", 0.2421, 0.2577, 0.4541], ["O", "2i", 0.2633, 0.3556, 0.1406], ["O", "2i", 0.278, 0.7972, 0.7013], ["O", "2i", 0.2997, 0.706, 0.3312]], "relaxed_in": "r²SCAN", "starting_structure": "a calculated one from the Alexandria database"}, "ground_state": {"method": "r²SCAN", "program": "dft", "energy_above_hull_meV_per_atom": 77}, "notes_on_the_results": {"notes": ["By their coarse meshes of k-points, the list's energies can be several meV off.", "The crystal's relaxation began in space group C2/m with 12 atoms in the primitive cell, and didn't keep that symmetry.", "Spins are opposed in all of the Hg–Hg pairs at 4.76 Å and in none at 4.81 Å. The spins form alternating (100) layers, 4.3 Å apart.", "This is the lowest state found from seven collinear starts. The list's distances and energies, per Hg, are from rougher runs with fewer k-points, on the structure to which parallel spins first relaxed. With the two compared states relaxed and with the full k-points, this state lies 15.7 meV per Hg below parallel spins. The list leaves out further states, from +1.5 up.", "Parallel spins gain 15.1 meV per Hg by a distortion that changes the crystal's symmetry, to which an opposed order led, and the comparison allows for that.", "At its size, the gap in r²SCAN is typically 20 to 40% too narrow, by our tests, and can be under half the real one."]}}